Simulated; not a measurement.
{"step": "a step that breaks In8–O239, In17–O126, In37–O80, In43–O241, In46–O225, O129–Hf147 and H251–H252 and forms In8–O64, In17–O57, In33–O80, In35–O101, In38–O126, In38–O225, In48–O122, O118–H252 and O241–H251, which the search gave in place of Hf–O + H₂ → Hf–H + H–O", "site": "one of the stack's own Hf–O bonds", "place": "1.5 Å into the amorphous HfO₂ from interface 2, amorphous In₂O₃ over amorphous HfO₂", "stack": "amorphous HfO₂ on amorphous In₂O₃", "model": "The clean cell has 250 atoms and is 11.0 × 11.0 Å in the plane. It repeats 14 Å of amorphous In₂O₃ and 12 Å of amorphous HfO₂, with no vacuum. The periodic stack has 14 Å of amorphous In₂O₃ and 12 Å of amorphous HfO₂, with two abrupt interfaces and no hydrogen. Both glasses were melted and quenched together, with walls to keep their cations from mixing, on the learned potential NEP89, and then annealed on the learned potential PET-MAD, while a restraint kept the layers from polarising along the normal. This one was chosen from 8 that r²SCAN relaxed, by their energies, gaps, built-in fields and odd coordinations. r²SCAN aged it by keeping whichever of 420 local disturbances lowered it without ordering the glass further, and relaxed its atoms and its period at a fixed area. It is one model of many possible local structures.", "method": "Plane-wave PAW DFT in our DFT code, with waves that fade out about a cutoff of 510 eV and end at 561, the one k-point (¼, ¼, ¼) and 0.01 eV of Gaussian smearing. A model of springs sketched routes for this step, with its possible partners and the sides from which they meet. PET-MAD and another learned potential followed those, and proposed 2 routes. The meta-GGA r²SCAN took a single point at each one's top, and relaxed the ends of each, with all atoms free in a fixed lattice. It ran a climbing-image nudged elastic band of five inner images on 2 of them, and the one with about the lowest top is given, with a preference for the named bonds and for low ends. The screened hybrid HSE06 then relaxed that route's ends and band again. The values in the double range-separated hybrid HISS are single points on HSE06's structures. The values in r²SCAN+rVV10 and the GGA RPBE are single points on r²SCAN's structures. The periodic images of each stage's fitted dipole are removed by this study's own model of layered dielectrics. Every functional's start, top and end were solved with a search for lower electronic states. This is one step at one site of one model, and another mechanism can be lower. The energies have no vibrations, tunnelling or temperature.", "known_errors": "Against 10 measured activation energies of H₂'s reaction with dangling bonds and of the H's loss, with zero-point terms, HSE06 was 0.35 eV off on average (16% of their size). That missed our marks, but beat predicting no change between like cases. The others' mean misses were: HISS 0.36 eV (17%), r²SCAN 0.39 eV (18%). At the Si and Ge of a channel, its barriers counted from H₂ in the gas were on average 0.33 eV too low (21%), and its energies to free an H atom 0.48 eV too high (18%). Some of the measured barriers count from H₂ dissolved in the oxide, which could move that first error by 0.1 eV (6%) either way. Those are all in Si, SiGe, SiC or SiO₂, and no other material's, passivant's or step's energy was checked. In 162 cases drawn at random, a wider search from another seed found a top over 0.1 eV lower in r²SCAN for 11, by up to 1.05 eV (65% of its barrier). In 124 cases, VASP's r²SCAN barrier on the same structures differed by 0.01 eV on average (0.9%).", "notes": ["The path was begun for the named step, so a more direct one between these ends can be much lower.", "In HSE06 and r²SCAN the step between the relaxed ends differs from its name, as O241–H251 also forms.", "In HSE06 and r²SCAN no part of the molecule ends on the bond's own Hf154.", "In HSE06 and r²SCAN the program warned that an end may lie above its minimum, which would make the barrier from it too low.", "In HSE06 and r²SCAN an atom over 5 Å away moves by over 0.4 Å between the ends, so the energies may include a change in the stack itself.", "In HSE06 the path passes a well of at least 0.82 eV, so it is more than one step, and only one of its tops was climbed.", "In HSE06 the path dips at least 0.82 eV under its end on that side of the top, so the barrier from that dip is higher.", "In r²SCAN the path passes a well of at least 0.69 eV, so it is more than one step, and only one of its tops was climbed.", "In r²SCAN the path dips at least 0.69 eV under its end on that side of the top, so the barrier from that dip is higher.", "The two paths differ in whether In8–O239, In17–O126, O129–Hf147, In8–O64, In17–O57, In35–O101, In38–O126 and In38–O225 change, so some of the functionals' spread may come from that.", "In HSE06, HISS, r²SCAN, r²SCAN+rVV10 and RPBE the end has two electrons in the stack's own bands, or on atoms further from the site. Its energy then may depend on this thin cell, so no barrier or reaction energy uses it."], "conventions": "The reaction energy is the end's less the start's. Each is this route's own local minimum, with the reactants or the products side by side, and their lowest form can lie well under it. Atoms keep their numbers in the clean stack, but for added ones and the site's own H, which follow those, and z runs across the layers. Each near atom is given in one periodic image, so a bond may cross the cell's edge. An IAO charge is an atom's charge in our DFT code's intrinsic atomic orbitals.", "bonds_in_HSE06": {"broken": ["In8–O239", "In17–O126", "In37–O80", "In43–O241", "In46–O225", "O129–Hf147", "H251–H252"], "formed": ["In8–O64", "In17–O57", "In33–O80", "In35–O101", "In38–O126", "In38–O225", "In48–O122", "O118–H252", "O241–H251"]}, "barrier_eV": {"HSE06": 1.03, "HISS": 1.33, "r²SCAN": 0.98, "r²SCAN+rVV10": 0.95, "RPBE": 0.76}, "eV over the neutral site alone and H₂ in the gas": {"start": {"HSE06": 0.74, "HISS": 0.7, "r²SCAN": 0.62, "r²SCAN+rVV10": 0.48, "RPBE": 1.07}, "top": {"HSE06": 1.77, "HISS": 2.04, "r²SCAN": 1.6, "r²SCAN+rVV10": 1.44, "RPBE": 1.83}}, "agreement_of_the_functionals": {"spread_of_the_barrier": "0.57 eV, or 55% of HSE06's barrier"}, "paths": {"HSE06": {"distance_along_it_angstrom": [0.0, 1.44, 3.0, 4.85, 6.6, 8.34, 9.89], "uncorrected_energy_eV": [0.0, 0.2, 1.03, -0.79, -0.98, -0.34, -0.17], "lengths_angstrom": {"In8–O64": [3.41, 3.4, 3.42, 3.42, 2.83, 2.37, 2.34], "In8–O239": [2.38, 2.38, 2.37, 2.39, 2.85, 3.13, 3.17], "In17–O57": [3.29, 3.28, 3.29, 3.25, 2.64, 2.44, 2.41], "In17–O126": [2.39, 2.38, 2.36, 2.4, 2.64, 2.67, 2.7], "In33–O80": [2.92, 2.8, 2.59, 2.32, 2.31, 2.29, 2.28], "In35–O101": [2.89, 2.84, 2.82, 2.67, 2.61, 2.49, 2.49], "In37–O80": [2.32, 2.36, 2.43, 2.78, 2.88, 2.95, 3.01], "In38–O126": [2.66, 2.72, 2.76, 2.69, 2.35, 2.33, 2.33], "In38–O225": [3.27, 3.28, 3.29, 3.23, 2.46, 2.35, 2.35], "In43–O241": [2.23, 2.22, 2.2, 2.25, 2.28, 3.03, 2.93], "In46–O225": [2.44, 2.45, 2.44, 2.49, 3.28, 3.35, 3.38], "In48–O122": [2.71, 2.77, 2.75, 2.79, 2.49, 2.38, 2.32], "O118–Hf154": [2.65, 2.84, 3.06, 3.11, 3.09, 3.01, 2.79], "O118–H252": [2.77, 2.45, 2.76, 1.99, 1.91, 1.85, 0.99], "O129–Hf147": [2.27, 2.26, 2.27, 2.33, 2.84, 2.95, 2.92], "Hf154–H251": [3.2, 2.81, 2.56, 2.58, 2.6, 2.39, 2.63], "O241–H251": [3.98, 3.55, 3.0, 2.66, 2.72, 1.01, 0.98], "H251–H252": [0.75, 1.5, 1.89, 2.19, 2.36, 2.05, 2.18]}}, "r²SCAN": {"distance_along_it_angstrom": [0.0, 1.44, 2.81, 4.43, 5.73, 7.28, 8.55], "uncorrected_energy_eV": [0.0, 0.23, 0.99, -0.69, -0.78, -0.32, -0.09], "lengths_angstrom": {"In33–O80": [2.82, 2.69, 2.56, 2.35, 2.32, 2.3, 2.3], "In37–O80": [2.36, 2.4, 2.45, 2.75, 2.81, 2.87, 2.92], "In43–O241": [2.23, 2.23, 2.21, 2.27, 2.48, 2.91, 2.9], "In46–O225": [2.41, 2.43, 2.43, 2.48, 2.59, 2.61, 3.21], "In48–O122": [2.77, 2.79, 2.79, 2.81, 2.65, 2.54, 2.38], "O118–Hf154": [2.72, 2.89, 3.06, 3.13, 3.12, 2.75, 2.76], "O118–H252": [2.76, 2.48, 2.73, 2.06, 1.91, 1.84, 1.0], "Hf154–H251": [3.25, 2.81, 2.55, 2.57, 2.58, 2.48, 2.64], "O241–H251": [3.96, 3.48, 2.94, 2.53, 2.19, 0.99, 0.98], "H251–H252": [0.75, 1.54, 1.9, 2.08, 2.07, 2.21, 2.21]}}}, "hydrogen's_vibrations_in_r²SCAN": {"moving_atoms_with_all_others_held": ["H251", "H252"], "harmonic_modes_per_cm": {"start": [411, 519, 672, 739, 822, 4199], "top": ["1273i", 640, 911, 986, 1116, 3437], "end": [737, 948, 1047, 1137, 2896, 3305], "H₂ in the gas": [4437]}, "zero_point_energy_to_add_eV": {"barrier": {"H": -0.017, "D": -0.012}, "top_over_H₂_in_the_gas": {"H": 0.16, "D": 0.12}, "reverse_barrier": {"H": -0.185, "D": -0.131}, "reaction_energy": {"H": 0.168, "D": 0.119}}}, "rates": {"about": "Estimates as (kT/h) exp(−barrier/kT), with any zero-point term above, and with no entropy or tunnelling. They are for atoms that already lie as at that end, so the supply of a reactant isn't in them. A barrier under 0.15 eV has none, nor has a path with no top between its ends, or an end that is held or that lies over a dip. The isotope ratio is from the harmonic partition functions of the modes above. An error of 0.1 eV is a factor of 18 at 125 °C, and of 6 at 400 °C.", "forward at 125 °C": {"log10_per_second": {"HSE06": 0.1, "HISS": -3.7, "r²SCAN": 0.7, "r²SCAN+rVV10": 1.1, "RPBE": 3.5}, "spread_in_decades": 7.2, "rate_over_that_with_D_for_every_moving_H": 1.6}, "forward at 400 °C": {"log10_per_second": {"HSE06": 5.6, "HISS": 3.3, "r²SCAN": 5.9, "r²SCAN+rVV10": 6.2, "RPBE": 7.6}, "spread_in_decades": 4.3, "rate_over_that_with_D_for_every_moving_H": 1.6}}, "electrons_in_HSE06": {"gap of amorphous In₂O₃, eV": 2.04, "start": {"iao_charges": {"H251": 0.04, "H252": 0.02, "O118": -0.77, "Hf154": 1.6}}, "top": {"iao_charges": {"H251": 0.37, "H252": 0.06, "O118": -0.71, "Hf154": 1.55}, "localised orbitals over the valence edge of amorphous In₂O₃": [{"eV": 2.37, "spin": "both", "filling": 1.0, "largest_shares": {"H252": 0.23, "O176": 0.2, "O94": 0.11, "In40": 0.07}}]}, "end": {"iao_charges": {"H251": 0.39, "H252": 0.37, "O118": -0.75, "Hf154": 1.57}}}, "ends_in_HSE06": {"start": [{"atom": "H251", "bonds_angstrom": {"H252": 0.752}}, {"atom": "H252", "bonds_angstrom": {"H251": 0.752}}, {"atom": "O118", "bonds_angstrom": {"Hf135": 1.977, "Hf136": 2.041, "Hf154": 2.65}, "bond_angles_degrees": [98.6, 113.6, 145.4]}, {"atom": "Hf154", "bonds_angstrom": {"O221": 2.032, "O110": 2.073, "O241": 2.126, "O205": 2.145, "O242": 2.179, "O176": 2.241, "O118": 2.65, "O234": 2.701}}], "end": [{"atom": "H251", "bonds_angstrom": {"O241": 0.978}}, {"atom": "H252", "bonds_angstrom": {"O118": 0.99}}, {"atom": "O118", "bonds_angstrom": {"H252": 0.99, "Hf136": 2.129, "Hf135": 2.134}, "bond_angles_degrees": [107.9, 112.5, 120.5]}, {"atom": "Hf154", "bonds_angstrom": {"O110": 2.005, "O221": 2.02, "O242": 2.081, "O205": 2.173, "O241": 2.181, "O234": 2.332, "O176": 2.568}}]}, "near_atoms_in_HSE06_angstrom": {"start": {"H252": [-0.34, 1.26, -1.14], "O176": [-0.39, -0.92, 0.42], "H251": [-0.32, 0.52, -1.01], "In36": [-0.66, 1.31, 1.26], "In40": [2.14, 0.61, -0.59], "O221": [1.67, -1.21, -1.56], "O118": [-0.64, -1.0, -2.7], "O94": [1.3, 2.04, 0.79], "In10": [-2.58, -1.39, 0.38], "Hf154": [0.37, -2.6, -0.85], "O199": [1.65, 1.15, -2.68], "O248": [-1.41, 2.93, 0.15], "O72": [-3.04, -0.47, -1.45], "O110": [1.37, -3.0, 0.92], "O241": [-1.58, -3.17, -0.22], "O196": [-1.76, 2.11, -2.57], "Hf135": [1.03, -0.56, -3.66], "Hf136": [-2.22, 0.19, -3.22], "O81": [1.04, 3.58, -1.99], "O205": [-0.28, -3.58, -2.64], "Hf160": [-0.14, 2.86, -3.51], "O198": [-0.34, 0.88, -4.49], "O242": [2.1, -3.73, -1.56], "In43": [-1.73, -4.33, 1.68], "O234": [-0.15, -5.25, -0.88], "O122": [-2.0, 1.77, 4.57], "O247": [-3.13, -1.49, -4.1], "Hf167": [-1.97, -4.74, -1.79], "In33": [2.91, -4.35, 1.19], "O228": [-3.86, -3.62, -1.67], "O80": [4.21, -2.44, 2.99], "Hf170": [1.18, -5.31, -2.49], "In37": [4.91, -0.67, 4.33], "O101": [2.77, -5.09, 3.17], "In35": [5.14, 4.27, 3.2], "In48": [-1.68, 3.3, 6.79], "O64": [-2.37, 4.8, 8.07], "In8": [-3.74, 1.85, 9.11], "O57": [-1.99, 2.72, 9.74], "O129": [-2.4, -3.24, -9.57], "In46": [-0.75, 4.42, 9.47], "O239": [5.18, 0.73, 9.36], "O225": [0.22, 3.12, 11.29], "Hf147": [-2.0, -4.58, -11.36], "O126": [0.12, 2.37, -12.23], "In38": [1.64, 0.56, 12.76], "In17": [-1.21, 3.88, 12.71]}, "top, those over 0.1 Å from the start": {"H252": [0.0, 0.0, 0.0], "O176": [-0.44, -1.25, 0.27], "H251": [-0.68, -0.78, -1.58], "In36": [-0.56, 1.51, 1.18], "In40": [1.89, 0.67, -0.55], "O221": [1.57, -1.36, -1.63], "O118": [-0.73, -0.76, -2.55], "O94": [1.51, 2.35, 0.94], "In10": [-2.65, -1.45, 0.33], "Hf154": [0.47, -2.91, -0.74], "O248": [-1.34, 3.15, 0.16], "O72": [-3.14, -0.49, -1.49], "O110": [1.54, -3.02, 1.0], "O241": [-1.6, -3.31, -0.25], "Hf136": [-2.39, 0.32, -3.24], "O198": [-0.44, 0.83, -4.47], "O242": [2.19, -3.82, -1.62], "O234": [-0.02, -5.13, -0.9], "In33": [3.13, -4.31, 1.34], "O80": [4.2, -2.52, 2.88], "Hf170": [1.24, -5.35, -2.56], "O101": [2.83, -5.15, 3.26]}, "end, those over 0.1 Å from the start": {"H252": [-0.58, -0.58, -1.46], "O176": [-0.48, -0.74, 0.31], "H251": [-1.99, -2.25, -1.39], "In36": [-0.72, 1.38, 1.23], "O118": [-0.63, -0.78, -2.43], "In10": [-2.63, -1.32, 0.66], "Hf154": [0.53, -2.79, -0.87], "O248": [-1.39, 3.01, 0.08], "O72": [-3.05, -0.57, -1.42], "O241": [-1.65, -2.88, -0.73], "O196": [-1.71, 2.04, -2.49], "Hf136": [-2.33, 0.24, -3.22], "O205": [-0.17, -3.52, -2.79], "O198": [-0.39, 0.78, -4.45], "O242": [2.19, -3.78, -1.64], "In43": [-1.78, -4.47, 1.72], "O234": [-0.06, -5.04, -0.91], "O122": [-1.95, 1.93, 4.73], "Hf167": [-1.92, -4.8, -1.9], "In33": [3.03, -4.31, 1.34], "O228": [-3.87, -3.72, -1.78], "O80": [4.01, -2.74, 2.67], "Hf170": [1.26, -5.34, -2.57], "In37": [4.89, -0.48, 4.45], "O101": [2.87, -5.27, 3.25], "In35": [4.97, 4.39, 3.23], "In48": [-1.62, 3.26, 6.6], "O64": [-2.64, 4.4, 8.23], "In8": [-3.43, 2.41, 9.18], "O57": [-1.74, 2.91, 10.27], "O129": [-2.28, -2.93, -9.35], "In46": [-0.83, 4.57, 9.3], "O239": [4.95, 0.68, 9.6], "O225": [0.52, 2.59, 11.68], "Hf147": [-1.93, -4.81, -11.56], "O126": [0.2, 2.13, -12.04], "In38": [1.51, 0.79, 12.82], "In17": [-1.17, 3.71, 12.47]}}, "other_routes_in_r²SCAN": ["Its top lies 1.50 eV over the given one's, and in it O241–H251 also forms."], "run_times": ["r²SCAN relaxation in our DFT code (250 atoms): 114 s on 16 vCPUs (AMD EPYC).", "r²SCAN single point with a search for lower states in our DFT code, 4 runs (250 to 252 atoms): 161 to 455 s each on 32 vCPUs (AMD EPYC).", "sketches of the reaction's routes from a model of springs: 4 s on 2 vCPUs (AMD EPYC).", "searches for saddles and their ends with a learned potential, and not DFT (252 atoms): 115 s on one shared H100.", "search of the reaction's routes with the learned potential PET-MAD (252 atoms): 947 s on 16 vCPUs (AMD EPYC).", "r²SCAN single point in our DFT code, 2 runs (252 atoms): 63 to 83 s each on 16 vCPUs (AMD EPYC).", "r²SCAN relaxation of a reaction's end in our DFT code, 6 runs (252 atoms): 96 to 223 s each on 16 vCPUs (AMD EPYC, Intel Xeon).", "r²SCAN elastic band in our DFT code, 2 runs (252 atoms): 1,197 to 1,271 s each on 32 vCPUs (AMD EPYC).", "HSE06 relaxation in our DFT code (250 atoms): 29 s on one H200.", "HSE06 single point with a search for lower states in our DFT code, 4 runs (250 to 252 atoms): 55 to 59 s each on one H200.", "HSE06 relaxation of a reaction's end in our DFT code, 2 runs (252 atoms): 21 to 28 s each on one H200.", "HSE06 elastic band in our DFT code (252 atoms): 234 s on one H200.", "HISS single point with a search for lower states in our DFT code, 4 runs (250 to 252 atoms): 79 to 83 s each on one H200.", "RPBE single point with a search for lower states in our DFT code, 4 runs (250 to 252 atoms): 122 to 204 s each on 32 vCPUs (AMD EPYC, Intel Xeon).", "r²SCAN+rVV10 single point with a search for lower states in our DFT code, 4 runs (250 to 252 atoms): 105 to 503 s each on 32 vCPUs (AMD EPYC, Intel Xeon).", "r²SCAN displacements of hydrogen in our DFT code, 3 runs (252 atoms): 429 to 557 s each on 16 vCPUs (AMD EPYC, Intel Xeon)."]}